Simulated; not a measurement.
{"formula": "PdPt3In", "space_group": "Pnma", "property": "plasma frequency and Fermi velocity", "method": {"name": "r²SCAN", "program": "The DFT code and BoltzTraP2 26.3.1", "known_error": "In our tests on 28 metals, its plasma frequencies missed the measured ones by 13% in the median and were mostly too high, most of all in the magnets Fe and FeSn, at 1.7 and 2.6 times the measured."}, "notes": ["BoltzTraP2 interpolated the bands from 1980 irreducible k-points. The sums over the Fermi surface are at 300 K, without spin–orbit coupling. The plasma frequency is Drude's, unscreened. All electrons are taken to have one mean free path λ, which isn't calculated. Correlations that make electrons heavier are left out."], "structure": {"cell": {"a": 5.658, "b": 4.007, "c": 14.06}, "sites": [["Pd", "4c", 0.1215, 0.25, 0.0492], ["Pt", "4c", 0.1189, 0.25, 0.2496], ["Pt", "4c", 0.131, 0.25, 0.85], ["Pt", "4c", 0.1275, 0.25, 0.4484], ["In", "4c", 0.1338, 0.25, 0.6469]], "relaxed_in": "r²SCAN", "starting_structure": "a calculated one from the Alexandria database"}, "values": {"plasma_frequency_eV": 3.25, "rms_fermi_velocity_1e5_m_per_s": 2.74, "resistivity_times_mean_free_path_1e-16_ohm_m2": 14.4, "lowest_plasma_frequency_eV": 2.76, "highest_plasma_frequency_eV": 3.68, "resistivity_times_mean_free_path_along_best_axis_1e-16_ohm_m2": 11.7, "resistivity_times_mean_free_path_along_worst_axis_1e-16_ohm_m2": 20.3}, "ground_state": {"method": "r²SCAN", "program": "dft", "energy_above_hull_meV_per_atom": 20, "magnetic_order": "none"}, "notes_on_the_results": {"notes": ["The plasma frequency is 3.68 eV along a, 3.23 along b and 2.76 along c, with a root mean square of 3.25. On their own k-mesh, these sums have 0.85 states per eV and atom at the Fermi level.", "The resistivity times λ is 11.7 × 10⁻¹⁶ Ω m² along a, 13.4 along b and 20.3 along c, with a harmonic mean of 14.4."]}, "run_times": {"this_property": ["r²SCAN single point with band energies, 13 runs (20 atoms, 140 k-points): from 21 s (bands at 56 k-points) to 2.2 min (bands at 320 k-points) on 16 vCPUs (Intel Xeon), summing to 16 min.", "BoltzTraP2, band interpolation and Boltzmann transport, 5 runs (20 atoms, 15 bands): from 3 s (56 irreducible k-points) to 22 s (1,980 irreducible k-points) on 4 vCPUs (Intel Xeon), summing to 42 s.", "Together these used 4.4 vCPU-hours."]}}